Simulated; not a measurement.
{"formula": "SrRu2Si2", "space_group": "I4/mmm", "property": "electric field gradients and quadrupole couplings", "method": {"name": "r²SCAN", "program": "dft", "known_error": "In our tests on 74 crystals, 83 quadrupole couplings of various elements lay typically 10% from the measured ones, and within 25% four times in five, though small ones can be far off."}, "notes": ["The gradients are for atoms at rest. Vzz is the tensor's principal value of largest size. A coupling is the size of eQVzz/h, for the isotope's tabulated quadrupole moment Q (Stone, IAEA, INDC(NDS)-0833, 2021)."], "caution": "Some of these results are doubtful; see the notes after them.", "structure": {"cell": {"a": 4.245, "c": 10.181}, "sites": [["Sr", "2a", 0, 0, 0], ["Ru", "4d", 0, 0.5, 0.25], ["Si", "4e", 0, 0, 0.3514]], "relaxed_in": "r²SCAN", "starting_structure": "a calculated one, made by putting other elements into a structure from the Materials Project or the Crystallography Open Database and relaxing it with the learned potential PET-OMat"}, "values": {"sites": {"Sr": {"Vzz_1e21_V_per_m2": -9.08, "asymmetry": 0.0, "isotope": "87Sr", "quadrupole_coupling_size_MHz": 66.9, "highest_NQR_line_MHz": 11.2}, "Ru": {"Vzz_1e21_V_per_m2": 9.11, "asymmetry": 0.0, "Vzz_axis": "along c", "isotope": "101Ru", "quadrupole_coupling_size_MHz": 101, "highest_NQR_line_MHz": 30.4}, "Si": {"Vzz_1e21_V_per_m2": 4.06, "asymmetry": 0.0}}}, "ground_state": {"method": "r²SCAN", "program": "dft", "energy_above_hull_meV_per_atom": 23, "magnetic_order": "none"}, "notes_on_the_results": {"notes": ["By Löwdin's projections, Ru's d orbitals hold 7.58 electrons, and dxy + dx²−y² − (dxz + dyz)/2 − dz² is −0.26, with z along the axis of Vzz. These counts move charge from anions to cations, so they compare only between sites with like neighbours, and to about 0.03 electron. A positive imbalance makes Vzz more positive, but uneven p orbitals, which aren't counted, often outweigh it.", "At Sr and Si, a coarser mesh of k-points may change the gradient by up to a quarter, or by 0.04 × 10²¹ V/m² where it is small.", "The remaining notes are on the crystal's structure and ground state.", "The crystal lies 23 meV per atom above another structure of this formula, one from Alexandria in space group Fddd."]}, "run_times": {"this_property": ["r²SCAN single point with electric field gradients, 2 runs (5 atoms): 11 s (2,025 k-points) and 22 s (4,608 k-points) on 4 vCPUs.", "r²SCAN single point (5 atoms, 972 k-points): 9 s on 4 vCPUs (AMD EPYC).", "Together these used 2.8 vCPU-minutes."]}}